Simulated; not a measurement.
{"formula": "TiV2Rh9", "space_group": "P4/mmm", "property": "relaxed structure and formation energy", "method": {"name": "r²SCAN", "program": "dft", "known_error": "On alloys and other crystals with few anions or none in our tests, it missed measured formation enthalpies by 0.05 eV per atom and volumes by 1.5% on average. Its competing phases and elements may have used any of our builds. Put on one zero, their energies agreed within 0.13 meV per atom in nine of ten, but about one magnetic run in fifty ended in another state."}, "notes": ["A learned potential took the relaxation's first steps, and DFT finished it. No distortion of lower symmetry was looked for, except any that an order of spins or orbitals brings, so the crystal may be unstable against one.", "The hull is built from a list of measured and predicted phases of these elements, in the same method. Most of those were relaxed by a learned potential and then loosely by DFT, which in a few left the potential's cell as it was.", "In our tests the cohesive energies of 22 transition metals missed by 0.4 eV per atom on average, and a compound carries its elements' errors in proportion.", "The states at the Fermi level are averaged over about 0.1 eV.", "A label such as Rh1 counts that element's sites, in the structure's order.", "The formation energy is relative to ω-Ti (lower in r²SCAN than its usual form), bcc V and fcc Rh.", "Our list of phases has no other structure of this formula, so none was compared."], "structure": {"cell": {"a": 3.788, "c": 11.376}, "sites": [["Ti", "1a", 0, 0, 0], ["V", "2g", 0, 0, 0.3323], ["Rh", "1c", 0.5, 0.5, 0], ["Rh", "2e", 0, 0.5, 0.5], ["Rh", "2h", 0.5, 0.5, 0.3353], ["Rh", "4i", 0, 0.5, 0.1718]], "relaxed_in": "r²SCAN", "before_relaxation": {"source": "a calculated one from the Alexandria database", "space_group": "P4/mmm", "cell": {"a": 3.823, "c": 11.484}, "sites": [["Ti", "1a", 0, 0, 0], ["V", "2g", 0, 0, 0.3323], ["Rh", "1c", 0.5, 0.5, 0], ["Rh", "2e", 0, 0.5, 0.5], ["Rh", "2h", 0.5, 0.5, 0.3351], ["Rh", "4i", 0, 0.5, 0.1714]]}}, "values": {"formation_energy_eV_per_atom": -0.508, "energy_above_hull_meV_per_atom": 0, "cohesive_energy_eV_per_atom": 5.76, "band_gap_eV": 0.0, "states_at_fermi_level_per_eV_per_atom": 0.55, "unenhanced_sommerfeld_coefficient_mJ_per_K2_per_mol_of_atoms": 1.31, "density_g_per_cm3": 10.94, "volume_Å3_per_atom": 13.6, "magnetic_order": "none", "dimensions_of_bonding": 3, "is_polar": false, "nearest_neighbours_Å": {"V–Rh": 2.63, "Rh–Rh": 2.65, "Ti–Rh": 2.68}, "neighbours": {"Ti": "12 Rh (4 at 2.68 and 8 at 2.72 Å) [cuboctahedron]", "V": "12 Rh (4 at 2.63, 4 at 2.68 and 4 at 2.69 Å) [cuboctahedron]", "Rh1": "4 Ti at 2.68 Å and 8 Rh at 2.72 Å [cuboctahedron]", "Rh2": "8 Rh (4 at 2.66 and 4 at 2.68 Å) and 4 V at 2.69 Å [cuboctahedron]", "Rh3": "8 Rh (4 at 2.65 and 4 at 2.66 Å) and 4 V at 2.68 Å [cuboctahedron]", "Rh4": "2 V at 2.63 Å, 8 Rh (2 at 2.65, 4 at 2.68 and 2 at 2.72 Å) and 2 Ti at 2.72 Å [cuboctahedron]"}, "shortest_distances_of_other_pairs_Å": {"Ti–V": 3.78, "Ti–Ti": 3.79, "V–V": 3.79}, "lowest_mixture_of_other_formulas": [{"formula": "VRh3", "space_group": "P6_3/mmc", "share_of_atoms": 0.5, "formation_energy_eV_per_atom": -0.424, "structure_is_from": "the Materials Project"}, {"formula": "Ti2VRh9", "space_group": "P4/mmm", "share_of_atoms": 0.5, "formation_energy_eV_per_atom": -0.592, "structure_is_from": "Alexandria"}], "energy_above_that_mixture_meV_per_atom": 0}, "notes_on_the_results": {"notes": ["The VRh₃ in the mixture lies 9 meV per atom below a measured form, which is in space group Pm-3m (COD 1523066).", "No lower state came from starting with parallel or opposed spins."]}, "run_times": {"relaxation_and_ground_state": ["The learned potential PET-OMat, first guess at the structure, which DFT may not use (12 atoms): 10 s on 4 vCPUs (Intel Xeon).", "r²SCAN single point, 10 runs (12 atoms): from 7 s (200 k-points, light settings) to 26 s (243 k-points, spin-polarised, light settings) on 4 vCPUs (AMD EPYC), summing to 2.5 min.", "r²SCAN single point, 4 runs (24 atoms, spin-polarised, light settings): from 15 s (100 k-points) to 21 s (128 k-points) on 16 vCPUs (AMD EPYC), summing to 71 s.", "r²SCAN relaxation, 2 runs (12 atoms): 9 s (256 k-points, 5 steps) and 10 s (486 k-points, 4 steps) on 16 vCPUs (AMD EPYC).", "r²SCAN single point with band energies (12 atoms, 288 k-points, bands at 126 k-points): 12 s on 16 vCPUs (AMD EPYC).", "Together these used 38 vCPU-minutes."]}}